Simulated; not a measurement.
{"formula": "Pd12Cu6Sb", "space_group": "R-3", "property": "plasma frequency and Fermi velocity", "method": {"name": "r²SCAN", "program": "The DFT code and BoltzTraP2 26.3.1", "known_error": "In our tests on 28 metals, its plasma frequencies missed the measured ones by 13% in the median and were mostly too high, most of all in the magnets Fe and FeSn, at 1.7 and 2.6 times the measured."}, "notes": ["BoltzTraP2 interpolated the bands from 3914 irreducible k-points. The sums over the Fermi surface are at 300 K, without spin–orbit coupling. The plasma frequency is Drude's, unscreened. All electrons are taken to have one mean free path λ, which isn't calculated. Correlations that make electrons heavier are left out."], "structure": {"cell": {"a": 11.82, "c": 6.691}, "sites": [["Pd", "18f", 0.0131, 0.1422, 0.6627], ["Pd", "18f", 0.0652, 0.5598, 0.6715], ["Cu", "18f", 0.034, 0.2806, 0.3302], ["Sb", "3a", 0, 0, 0]], "relaxed_in": "r²SCAN", "starting_structure": "a calculated one from the Alexandria database"}, "values": {"plasma_frequency_eV": 3.67, "rms_fermi_velocity_1e5_m_per_s": 3.47, "resistivity_times_mean_free_path_1e-16_ohm_m2": 14.7, "lowest_plasma_frequency_eV": 3.48, "highest_plasma_frequency_eV": 4.04, "resistivity_times_mean_free_path_along_best_axis_1e-16_ohm_m2": 12.3, "resistivity_times_mean_free_path_along_worst_axis_1e-16_ohm_m2": 16.3}, "ground_state": {"method": "r²SCAN", "program": "dft", "energy_above_hull_meV_per_atom": 32, "magnetic_order": "none"}, "notes_on_the_results": {"notes": ["The plasma frequency is 3.48 eV in the ab plane and 4.04 along c, with a root mean square of 3.67. On their own k-mesh, these sums have 0.61 states per eV and atom at the Fermi level.", "The resistivity times λ is 16.3 × 10⁻¹⁶ Ω m² in the ab plane and 12.3 along c, with a harmonic mean of 14.7."]}, "run_times": {"this_property": ["r²SCAN single point with band energies, 19 runs (19 atoms, 200 k-points): from 33 s (bands at 320 k-points) to 2.4 min (bands at 435 k-points) on 16 vCPUs, summing to 24 min.", "BoltzTraP2, band interpolation and Boltzmann transport, 4 runs (19 atoms, 12 bands): from 6 s (154 irreducible k-points) to 12 s (1,170 irreducible k-points) on 4 vCPUs (Intel Xeon), summing to 34 s.", "BoltzTraP2, band interpolation and Boltzmann transport (19 atoms, 12 bands, 3,914 irreducible k-points): 75 s on 32 vCPUs (AMD EPYC).", "Together these used 7.1 vCPU-hours."]}}